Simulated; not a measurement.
{"formula": "Pt2NiGe", "space_group": "Fmmm", "property": "phonon spectrum", "method": {"name": "harmonic phonons by finite displacements in r²SCAN", "program": "The DFT code for the forces and phonopy 4.13 for the interpolation, with our own scripts for the force constants and sums", "known_error": "In our tests on crystals that r²SCAN makes metals without moments, the entropy at 298 K was typically 2% from the measured one and at worst 13% too low (13 crystals), the highest optical frequency at Γ, without any longitudinal shift, typically 4% and at worst 14% (14), and the zone's boundary wasn't tested."}, "notes": ["The force constants are from frozen waves at 5 distinct wavevectors, on a superlattice that is at least 10 Å across.", "The electrons are smeared by 0.15 eV, which weakens any anomaly that comes from the Fermi surface.", "The sums over the modes are given whether or not the crystal survives to each temperature, and leave out anharmonicity, thermal expansion and the electrons' part.", "The k-points can move a metal's low modes far: in our tests a denser mesh raised one by half in one metal, and made a large imaginary one real in another.", "An instability that the Fermi surface causes between the calculated wavevectors could be missed, as could a weak one to a uniform strain.", "The Debye temperature is that of a Debye spectrum with the same mean frequency, and can lie far from the usual one, which rests on the sound waves.", "The dispersion's lines are in the reciprocal axes of the conventional cell, and run from Γ up to the wave that doubles the primitive cell. A point with * is interpolated, which is least sure for the lowest branches, and can make a real mode imaginary.", "Wavevectors q are in the reciprocal axes of the conventional cell.", "The values leave out spin–orbit coupling."], "caution": "Some of these results are doubtful; see the notes after them.", "structure": {"cell": {"a": 7.366, "b": 7.679, "c": 7.848}, "sites": [["Pt", "8f", 0.25, 0.25, 0.25], ["Pt", "8g", 0.1964, 0, 0], ["Ni", "8h", 0, 0.3025, 0], ["Ge", "8i", 0, 0, 0.2661]], "relaxed_in": "r²SCAN", "starting_structure": "a calculated one from the Materials Project"}, "values": {"has_imaginary_modes": false, "highest_frequency_cm-1": 248, "optical_frequencies_at_gamma_cm-1": [42, 65, 75, 77, 91, 102, 102, 108, 126, 126, 134, 136, 147, 158, 200, 202, 206, 209, 224, 241, 246], "frequencies_at_zone_boundary_cm-1": {"q = (1/2, 1/2, 1/2)": [45, 50, 60, 63, 76, 95, 96, 108, 118, 122, 122, 129, 134, 138, 159, 167, 176, 185, 200, 202, 208, 217, 237, 238], "q = (1, 0, 0)": [48, 51, 54, 73, 78, 83, 96, 114, 115, 118, 133, 144, 160, 162, 169, 173, 185, 185, 193, 202, 217, 222, 230, 248], "q = (0, 1, 0)": [57, 65, 73, 87, 96, 106, 112, 115, 117, 121, 123, 128, 131, 151, 155, 158, 168, 191, 192, 206, 212, 215, 232, 235], "q = (0, 0, 1)": [58, 65, 67, 73, 77, 87, 91, 98, 102, 109, 113, 124, 138, 152, 162, 163, 174, 189, 193, 196, 200, 208, 231, 243]}, "dispersion_cm-1": {"(ζ, 0, 0)": {"ζ = 0": [0, 0, 0, 42, 65, 75, 77, 91, 102, 102, 108, 126, 126, 134, 136, 147, 158, 200, 202, 206, 209, 224, 241, 246], "ζ = 1/4*": [18, 22, 43, 45, 67, 73, 77, 100, 106, 108, 110, 130, 137, 137, 138, 149, 159, 199, 203, 204, 209, 223, 239, 246], "ζ = 1/2*": [33, 39, 46, 71, 73, 75, 79, 112, 112, 114, 117, 138, 142, 145, 156, 162, 163, 195, 200, 208, 208, 222, 235, 246], "ζ = 3/4*": [43, 50, 50, 74, 75, 78, 96, 112, 115, 117, 129, 142, 155, 155, 164, 169, 180, 189, 196, 205, 214, 222, 231, 248], "ζ = 1": [48, 51, 54, 73, 78, 83, 96, 114, 115, 118, 133, 144, 160, 162, 169, 173, 185, 185, 193, 202, 217, 222, 230, 248]}, "(0, ζ, 0)": {"ζ = 0": [0, 0, 0, 42, 65, 75, 77, 91, 102, 102, 108, 126, 126, 134, 136, 147, 158, 200, 202, 206, 209, 224, 241, 246], "ζ = 1/4*": [23, 25, 44, 51, 64, 74, 83, 94, 102, 108, 117, 129, 129, 134, 137, 149, 158, 198, 200, 205, 208, 223, 239, 245], "ζ = 1/2*": [43, 48, 63, 71, 74, 79, 94, 101, 110, 119, 126, 131, 136, 138, 139, 154, 159, 194, 197, 206, 207, 221, 236, 241], "ζ = 3/4*": [57, 58, 74, 74, 92, 102, 105, 107, 112, 122, 127, 132, 133, 147, 151, 157, 165, 191, 194, 206, 210, 217, 233, 237], "ζ = 1": [57, 65, 73, 87, 96, 106, 112, 115, 117, 121, 123, 128, 131, 151, 155, 158, 168, 191, 192, 206, 212, 215, 232, 235]}, "(0, 0, ζ)": {"ζ = 0": [0, 0, 0, 42, 65, 75, 77, 91, 102, 102, 108, 126, 126, 134, 136, 147, 158, 200, 202, 206, 209, 224, 241, 246], "ζ = 1/4*": [19, 23, 47, 47, 65, 76, 82, 88, 93, 102, 115, 123, 132, 133, 145, 146, 162, 195, 203, 204, 207, 222, 241, 244], "ζ = 1/2*": [37, 47, 58, 67, 79, 79, 85, 86, 93, 104, 118, 124, 131, 142, 145, 160, 171, 187, 200, 201, 203, 218, 240, 241], "ζ = 3/4*": [52, 66, 68, 69, 72, 82, 83, 99, 106, 108, 117, 127, 127, 147, 157, 165, 178, 183, 195, 197, 201, 212, 234, 242], "ζ = 1": [58, 65, 67, 73, 77, 87, 91, 98, 102, 109, 113, 124, 138, 152, 162, 163, 174, 189, 193, 196, 200, 208, 231, 243]}}, "density_of_states": {"bin_width_cm-1": 20, "percent_of_modes": [0, 1, 8, 12, 9, 11, 12, 8, 9, 8, 11, 7, 3]}, "mean_frequency_cm-1": 139, "mean_frequency_by_element_cm-1": {"Pt": 110, "Ni": 175, "Ge": 162}, "debye_temperature_of_the_mean_frequency_K": 267, "widest_gap_cm-1": 0, "zero_point_energy_meV_per_atom": 25.9, "vibrational_free_energy_meV_per_atom": {"50 K": 25, "100 K": 20, "200 K": -3, "298 K": -37, "600 K": -185, "1000 K": -442}, "vibrational_entropy_J_per_K_mol_atoms": {"50 K": 4.9, "100 K": 14.4, "200 K": 28.7, "298 K": 38.0, "600 K": 55.0, "1000 K": 67.7}, "isochoric_heat_capacity_J_per_K_mol_atoms": {"50 K": 9.3, "100 K": 17.8, "200 K": 22.7, "298 K": 23.9, "600 K": 24.7, "1000 K": 24.8}, "isochoric_specific_heat_at_298_K_J_per_g_K": 0.183, "mean_on_site_force_constant_N_per_m": {"Pt": 163, "Ni": 115, "Ge": 126}, "rms_displacement_along_one_axis_at_298_K_Å": {"Pt": 0.077, "Ni": 0.085, "Ge": 0.082}, "rms_displacement_along_one_axis_at_0_K_Å": {"Pt": 0.031, "Ni": 0.044, "Ge": 0.041}, "rms_displacement_by_axis_at_298_K_Å": {"Pt": {"a": 0.083, "b": 0.075, "c": 0.074}, "Ni": {"a": 0.076, "b": 0.088, "c": 0.091}, "Ge": {"a": 0.083, "b": 0.086, "c": 0.077}}}, "ground_state": {"method": "r²SCAN", "program": "dft", "energy_above_hull_meV_per_atom": 16, "magnetic_order": "none"}, "notes_on_the_results": {"notes": ["The zone's boundary is listed only where a wave doubles the cell. The softest mode there has 84% of its kinetic energy on Pt. Pt moves furthest.", "The spectrum has no gap wider than 6 cm⁻¹.", "It's calculated as a metal, without LO–TO splitting, so if the real crystal has a gap, the top of each band of modes may be too low."]}, "run_times": {"this_property": ["r²SCAN single point (8 atoms, 10×10×10 k-mesh): 18 s on 4 vCPUs (AMD EPYC).", "r²SCAN single point, 32 runs: from 24 s (8 atoms, 10×10×10 k-mesh) to 72 s (16 atoms, 500 k-points) on 16 vCPUs (AMD EPYC), summing to 29 min.", "phonopy, phonon spectrum and thermal properties from given force constants (8 atoms): 2 s on 4 vCPUs (AMD EPYC).", "phonopy, phonon density of states from given force constants (8 atoms): 2 s on 4 vCPUs (AMD EPYC).", "phonopy, phonon dispersion from given force constants (8 atoms): 2 s on 4 vCPUs (AMD EPYC).", "Together these used 7.8 vCPU-hours."]}}